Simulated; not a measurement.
{"formula": "Cu2Ga2TeS3", "space_group": "C2", "property": "point defect", "of": {"defect": "F on Te's site"}, "method": {"name": "r²SCAN supercell at one k-point, searched from several starting structures in PBEsol, corrected for its size, and set against HSE06's band edges", "program": "VASP 6.6.1, with our DFT code for the band edges and the permittivity, and pydefect 0.10.1 for the correction"}, "notes": ["Charges from +1 to −1 were calculated, in a supercell of 48 atoms whose images lie 10.3 Å apart. There, at one mean-value k-point, away from Γ, VASP relaxed eleven defect structures with PBEsol, and then, with r²SCAN, the best at each charge that the defect held. A relaxation stops, often at its first step in the second functional, once it is predicted to gain under 4 meV more in the first or 8 meV in the second, and that gain is counted. One that runs out of steps may have up to 50 meV left. The size correction (after Kumagai and Oba) uses a static permittivity of 10.7 to 11.6 by axis.", "F₂ is taken as no richer than at 1000 K and 1 bar, and all else is at 0 K.", "Only the nearest neighbours are listed, so longer bonds may be left out.", "The remaining notes are on the crystal's structure and ground state.", "r²SCAN puts Cu's and Ag's filled d levels too high, so such a compound's gap is typically 0.6 to 1.1 eV too narrow, and can close."], "caution": "Some of these results are doubtful; see the notes after them.", "values": {"host_band_gap_eV": 1.77, "stable_charges": [1, -1], "transition_levels": [{"charges": "+1/-1", "above_valence_band_eV": 1.23, "below_conduction_band_eV": 0.54}], "formation_energy_with_fermi_level_at_valence_band_top_eV": {"+1": 0.51, "0": 1.86, "-1": 2.96}, "formation_energy_with_fermi_level_in_mid_gap_eV": 1.39, "growth_for_these_energies": {"favours_the_defect": "most", "chemical_potentials_from_elements_at_0_K_eV": {"F": -3.73, "Te": -0.48}, "in_equilibrium_with": ["the phases into which the crystal would decompose, in its place", "solid CuGaTe₂ from the Materials Project", "solid Cu₅Ga (structure by analogy)", "solid GaF₃ from the Materials Project", "solid GaTe from the Materials Project"]}}, "structure": {"cell": {"a": 12.141, "b": 5.484, "c": 5.513, "beta": 116.31}, "sites": [["Cu", "4c", 0.1382, 0, 0.8629], ["Ga", "4c", 0.1301, 0.5417, 0.3961], ["Te", "2a", 0, 0.2593, 0], ["S", "2b", 0, 0.78, 0.5], ["S", "4c", 0.25, 0.2769, 0.746]], "relaxed_in": "r²SCAN", "starting_structure": "a calculated one from the Open Quantum Materials Database"}, "ground_state": {"method": "r²SCAN", "program": "our DFT code", "energy_above_hull_meV_per_atom": 42, "magnetic_order": "none"}, "notes_on_the_results": {"notes": ["Aligned by the mean electrostatic potential, HSE06's valence-band top lies 0.63 eV below r²SCAN's, and its conduction-band bottom 0.16 eV above r²SCAN's, whose gap is 0.98 eV with the supercell's settings. These values leave out spin–orbit coupling, which narrows the ground state's gap by 0.02 eV. Unless it is said below, a deep level stays put while those edges move, so its depth changes by that edge's shift.", "The level (+1/−1) takes more than one electron at once (negative U), and there the charge 0 lies 0.12 eV higher.", "At a charge of +1, it has 2 Ga at 2.00 Å, where Te had 2 Cu at 2.56 Å and 2 Ga at 2.57 Å (of which 2 Cu are now 3.49 to 3.53 Å away), and lies 1.0 Å off the site. At a charge of −1, it has 2 Ga at 1.84 to 2.63 Å and 1 Cu at 2.53 Å, where Te had 2 Cu at 2.56 Å and 2 Ga at 2.57 Å (of which 1 Cu is now 3.37 Å away), and lies 1.1 Å off the site, and one Ga atom has moved 0.9 Å towards the defect's site.", "These energies put the crystal 42 meV per atom above its competing phases of other formulas, so it is taken as level with them, which narrows the chemical potentials' range or fixes them.", "The following capture's numbers are only for information, and aren't settled, since its level may in truth be shallow. At a charge of −1 the defect can capture a hole from the valence-band top, which frees 1.10 eV. Its luminescence isn't settled, since with the atoms held the charge of 0 didn't stay on the defect, so these numbers are only for information. The atoms then move, by 5.9 amu^½ Å in mass-weighted distance, and give 0.44 eV to phonons, so the emission peaks at 0.66 eV. Of that relaxation, 0.04 eV is the correction for the cell's size, mostly for the ions' polarisation beyond it. The motion and its forces are only those within the cell. By the forces that set off that motion, the phonons' mean energy is 13 meV, and so the Huang–Rhys factor is 35. That makes the band 0.18 eV wide at half its height in the cold, and 0.36 eV at 300 K. The two states' parabolas cross 0.25 eV up, which is the classical barrier to capture without light. Any error in HSE06's gap passes into these energies. This capture is at the level (0/−1), 1.10 eV above the valence-band top and 0.67 eV below the conduction-band bottom. That isn't among the levels above, since the state at a charge of 0 misses being stable by 0.12 eV where it comes nearest. In that state, with one unpaired electron and 39% of the atoms' spin on one Ga, it has 2 Ga at 1.86 to 2.33 Å, where Te had 2 Cu at 2.56 Å and 2 Ga at 2.57 Å (of which 2 Cu are now 3.15 to 3.27 Å away), and lies 0.8 Å off the site."], "on_the_method": {"known_error": "Twenty donors' levels were 0.15 eV from measured ones on average, but the seven deeper than 0.1 eV were 0.4 off and the worst 1.4; formation energies were 0.5 eV off for Schottky and Frenkel pairs, nearly all in halides, and a like calculation of neutral oxygen vacancies was 0.8 eV off."}}, "run_times": {"this_property": ["Our DFT code, r²SCAN single point (8 atoms, 60 k-points): 8 s on 4 vCPUs (AMD EPYC).", "Our DFT code, HSE06 single point with band energies (8 atoms, 5×5×5 k-mesh, bands at 3 k-points): 2.5 min on 16 vCPUs (AMD EPYC).", "Our DFT code, r²SCAN single point with band energies (8 atoms, 128 k-points, bands at 4 k-points): 13 s on 4 vCPUs (AMD EPYC).", "Our DFT code, r²SCAN DFPT Γ-point phonons, permittivity and Born charges with their ground state (8 atoms, 128 k-points, 432-point k-mesh for the density and further k-points of its own for the field's response): 2.4 min on 16 vCPUs (AMD EPYC).", "pydefect, finite-size charge corrections, 14 runs: 2 to 3 s each on 4 vCPUs (AMD EPYC), summing to 29 s.", "Its runs, timed or not, include those on the perfect crystal, and any on an element, but not those behind its hull of competing phases."]}}